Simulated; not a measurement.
{"formula": "Ba2MgB6O12", "space_group": "R-3", "property": "electronic permittivity and Born charges", "method": {"name": "HSE06 perturbation theory, with the ions held, on the structure from r²SCAN", "program": "dft", "known_error": "In our tests of HSE06 on 19 crystals without moments, the electronic permittivity was typically 2% from the measured one, and at worst 35% too low."}, "notes": ["The indices and the reflectance, at normal incidence, hold well below the gap and above the vibrations, and the polarisability is by Clausius and Mossotti's relation. A single permittivity is a mean over directions, and the single index and the reflectance follow from the mean electronic permittivity. The principal indices are listed lowest first, and the birefringence is their spread.", "Tensors have x along a and y in the plane of a and b, and a Born tensor is that of the atom at its site's listed position, with a row for each direction of the field. An element's sites are numbered in the structure's order.", "The structure's stability wasn't tested in HSE06.", "The remaining notes are on the crystal's structure and ground state.", "The gap in r²SCAN is typically 20 to 30% too narrow, by our tests."], "values": {"electronic_permittivity": 2.76, "refractive_index": 1.66, "principal_refractive_indices": [1.585, 1.698, 1.698], "birefringence": 0.113, "reflectance_below_the_gap": 0.062, "electronic_polarisability_Å3_per_formula_unit": 21.2, "electronic_permittivity_tensor": [[2.88, 0, 0], [0, 2.88, 0], [0, 0, 2.51]], "born_charges_e": [{"site": "Ba", "mean": 2.7, "tensor": [[2.78, 0, 0], [0, 2.78, 0], [0, 0, 2.54]]}, {"site": "Mg", "mean": 2.29, "tensor": [[2.28, -0.21, 0], [0.21, 2.28, 0], [0, 0, 2.31]]}, {"site": "B", "mean": 2.1, "tensor": [[2.45, -0.27, 0.03], [-0.27, 2.94, 0.03], [0.02, -0.02, 0.92]]}, {"site": "O1", "mean": -1.77, "tensor": [[-2.35, 0.32, 0.1], [0.25, -1.61, -0.02], [0.07, 0.02, -1.35]]}, {"site": "O2", "mean": -1.62, "tensor": [[-2.44, -0.4, 0.01], [-0.39, -1.6, -0.03], [-0.03, -0.04, -0.81]]}]}, "structure": {"cell": {"a": 7.079, "c": 16.611}, "sites": [["Ba", "6c", 0, 0, 0.2114], ["Mg", "3a", 0, 0, 0], ["B", "18f", 0.0563, 0.2245, 0.5885], ["O", "18f", 0.005, 0.7674, 0.0794], ["O", "18f", 0.0534, 0.2153, 0.4113]], "relaxed_in": "r²SCAN", "starting_structure": "a measured one from the Crystallography Open Database"}, "ground_state": {"method": "r²SCAN", "program": "dft", "energy_above_hull_meV_per_atom": 0, "magnetic_order": "none"}, "run_times": {"this_property": ["HSE06 single point (21 atoms, 16 k-points): 23 s on 16 vCPUs (Intel Xeon).", "HSE06 DFPT permittivity and Born charges with their ground state (21 atoms, 16 k-points): 2.6 min on 16 vCPUs (AMD EPYC).", "Together these used 48 vCPU-minutes."]}}